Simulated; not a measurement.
{"formula": "Cs2CuPdCl6", "space_group": "I4/mmm", "property": "relaxed structure and formation energy", "method": {"name": "r²SCAN+U+rVV10 (U = 3 eV on Cu)", "program": "dft", "known_error": "On oxides, oxysalts and halides of mono- and divalent Cu in our tests, each left out of the fit of its elements' energies, it missed measured formation enthalpies by 0.02 eV per atom on average. Its competing phases and elements may have used any of our builds. Put on one zero, their energies agreed within 0.13 meV per atom in nine of ten, but about one magnetic run in fifty ended in another state."}, "notes": ["A learned potential took the relaxation's first steps, and DFT finished it. No distortion of lower symmetry was looked for, except any that an order of spins or orbitals brings, so the crystal may be unstable against one.", "The hull is built from a list of measured and predicted phases of these elements, in the same method. Most of those were relaxed by a learned potential and then loosely by DFT, which in a few left the potential's cell as it was.", "The energies of the metals with a U, and of O₂, F₂ and Cl₂, each have a shift that is fitted to measured formation enthalpies.", "The states at the Fermi level are averaged over about 0.1 eV.", "A label such as Cl1 counts that element's sites, in the structure's order.", "Our list of phases has no other structure of this formula, so none was compared.", "r²SCAN+U+rVV10 can choose the wrong magnetic order, or give one to a crystal that really has none."], "caution": "Some of these results are doubtful; see the notes after them.", "values": {"formation_energy_eV_per_atom": -1.389, "energy_above_hull_meV_per_atom": 11, "band_gap_eV": 0.0, "states_at_fermi_level_per_eV_per_atom": 0.12, "unenhanced_sommerfeld_coefficient_mJ_per_K2_per_mol_of_atoms": 0.28, "density_g_per_cm3": 4.35, "volume_Å3_per_atom": 24.75, "magnetic_order": "antiferromagnetic", "kind_of_order_is_decided_in_this_method": false, "net_moment_μB_per_formula_unit": 0.0, "dimensions_of_bonding": 3, "is_polar": false, "nearest_neighbours_Å": {"Cu–Cl": 2.27, "Pd–Cl": 2.38, "Cs–Cl": 3.52}, "neighbours": {"Cs": "12 Cl (8 at 3.52 and 4 at 3.55 Å) [CsCl₁₂ cuboctahedron]", "Cu": "6 Cl (2 at 2.27 and 4 at 2.63 Å, the nearest two 180° apart) [CuCl₆ octahedron, uneven bonds]", "Pd": "6 Cl (4 at 2.38 and 2 at 2.65 Å)", "Cl1": "1 Cu at 2.27 Å, 1 Pd at 2.65 Å (Cu–Cl–Pd 180°) and 4 Cs at 3.55 Å", "Cl2": "1 Pd at 2.38 Å, 1 Cu at 2.63 Å (Pd–Cl–Cu 180°) and 4 Cs at 3.52 Å"}, "lowest_mixture_of_other_formulas": [{"formula": "CsCuCl3", "space_group": "P6_122", "share_of_atoms": 0.5, "formation_energy_eV_per_atom": -1.427, "structure_is_from": "the Materials Project"}, {"formula": "CsPdCl3", "space_group": "Pm-3m", "share_of_atoms": 0.5, "formation_energy_eV_per_atom": -1.373, "structure_is_from": "the Materials Project"}], "energy_above_that_mixture_meV_per_atom": 11}, "structure": {"cell": {"a": 7.092, "c": 9.843}, "sites": [["Cs", "4d", 0, 0.5, 0.25], ["Cu", "2a", 0, 0, 0], ["Pd", "2b", 0, 0, 0.5], ["Cl", "4e", 0, 0, 0.2309], ["Cl", "8h", 0.2623, 0.2623, 0]], "relaxed_in": "r²SCAN+U+rVV10 (U = 3 eV on Cu)", "before_relaxation": {"source": "a calculated one, made by putting other elements into a structure from the Materials Project or the Crystallography Open Database and relaxing it with the learned potential PET-OMat", "space_group": "I4/mmm", "cell": {"a": 7.299, "c": 10.314}, "sites": [["Cs", "4d", 0, 0.5, 0.25], ["Cu", "2a", 0, 0, 0], ["Pd", "2b", 0, 0, 0.5], ["Cl", "4e", 0, 0, 0.2131], ["Cl", "8h", 0.2705, 0.2705, 0]]}}, "notes_on_the_results": {"notes": ["Through its 6 Cl, Cu shares corners with 6 Pd. Through its 6 Cl, Pd shares corners with 6 Cu. That count leaves out Cs.", "The formation energy is relative to bcc Cs, Cu's fitted energy, fcc Pd (ferromagnetic in r²SCAN+rVV10, unlike the real metal; the moments lower that metal by about 10 meV per Pd atom) and Cl₂'s fitted energy.", "The magnetic order is undecided, since the lowest states are too close to rank with confidence.", "Occupations of the d shells' natural orbitals, out of 1 for each spin, with U = 3 eV on Cu: Cu, 1.00 × 3, 0.97, 0.90 in both spins.", "It has no gap, as the valence and conduction bands overlap, by at least 0.54 eV.", "The crystal comes out as a metal with its U, which suits insulators: a U favours moments, and an order of charges or orbitals that would open a gap can be missed."]}, "run_times": {"relaxation_and_ground_state": ["The learned potential PET-MAD, first guess at the structure, which DFT may not use (10 atoms): 8 s on 4 vCPUs (AMD EPYC).", "r²SCAN+U+rVV10 single point, 5 runs (10 atoms): from 10 s (75 k-points, spin-polarised) to 24 s (128 k-points, spin-polarised, light settings) on 4 vCPUs, summing to 76 s.", "r²SCAN+U+rVV10 single point, 7 runs (spin-polarised): from 8 s (20 atoms, 64 k-points, light settings) to 28 s (20 atoms, 192 k-points) on 16 vCPUs, summing to 1.7 min.", "r²SCAN+U+rVV10 relaxation (10 atoms, 144 k-points, spin-polarised, 7 steps): 28 s on 16 vCPUs (Intel Xeon).", "r²SCAN+U+rVV10 single point with band energies, 2 runs (20 atoms, 192 k-points, spin-polarised): 29 s (bands at 14 k-points) and 68 s (bands at 78 k-points) on 16 vCPUs (Intel Xeon).", "Together these used 66 vCPU-minutes."]}}